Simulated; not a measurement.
{"formula": "K2MgPa2Se6", "space_group": "C2/m", "property": "electric field gradients and quadrupole couplings", "method": {"name": "r²SCAN+rVV10", "program": "dft", "known_error": "In our tests on 74 crystals, none a known magnet or with a U, 83 quadrupole couplings lay typically 10% from the measured ones, but small ones can be far off, and in four salts with nearly degenerate d orbitals Fe's Mössbauer splittings were mostly 1.6 to 3 times too large."}, "notes": ["The gradients are for atoms at rest. Vzz is the tensor's principal value of largest size. A coupling is the size of eQVzz/h, for the isotope's tabulated quadrupole moment Q (Stone, IAEA, INDC(NDS)-0833, 2021). A site's number counts its element's sites in the structure's order.", "Spin–orbit coupling is left out, which can move the gradients at and beside Pa. In our tests it moved some heavy elements' by next to nothing, and Bi's in Bi₂Se₃ by over half.", "The gradients are those of the magnetic state, whose order, uneven filling of the orbitals or slight distortion can give a site a gradient or an asymmetry that the structure's symmetry forbids. Where it makes a site's atoms differ, the largest is given. An NQR line leaves out the hyperfine field of that order, which would split it.", "The remaining notes are on the crystal's structure and ground state.", "Few compounds of Pa have been made, so a missing competing phase is likelier than usual.", "A partly filled 5f shell has several states in r²SCAN, and a calculation can end in one that is up to 0.1 eV per atom above the lowest, with another gap and another ranking of the magnetic orders.", "r²SCAN puts the filled 5f levels of protactinium too high and the empty ones too low, so the real gap may be much wider than r²SCAN's.", "With spin–orbit coupling a gap in r²SCAN+rVV10 is usually too narrow, so it needn't be nearer the real one than the gap without.", "r²SCAN+rVV10 can choose the wrong magnetic order, or give one to a crystal that really has none."], "caution": "The crystal's structure or ground state is in some doubt; see the notes after the results.", "values": {"sites": {"K": {"Vzz_1e21_V_per_m2": -1.42, "asymmetry": 0.04, "isotope": "39K", "quadrupole_coupling_size_MHz": 2.08, "highest_NQR_line_MHz": 1.04}, "Mg": {"Vzz_1e21_V_per_m2": -0.37, "asymmetry": 0.18, "Vzz_axis": "towards a neighbouring Se", "isotope": "25Mg", "quadrupole_coupling_size_MHz": 1.77, "highest_NQR_line_MHz": 0.529}, "Pa": {"Vzz_1e21_V_per_m2": null}, "Se1": {"Vzz_1e21_V_per_m2": 3.62, "asymmetry": 0.71}, "Se2": {"Vzz_1e21_V_per_m2": 4.2, "asymmetry": 0.56}}}, "structure": {"cell": {"a": 7.161, "b": 12.409, "c": 8.043, "beta": 107.14}, "sites": [["K", "4g", 0, 0.1663, 0], ["Mg", "2c", 0, 0, 0.5], ["Pa", "4h", 0, 0.3337, 0.5], ["Se", "4i", 0.2576, 0, 0.2988], ["Se", "8j", 0.2325, 0.1649, 0.7037]], "relaxed_in": "r²SCAN+rVV10", "starting_structure": "a calculated one from the Alexandria database"}, "ground_state": {"method": "r²SCAN+rVV10", "program": "dft", "energy_above_hull_meV_per_atom": 30, "magnetic_order": "antiferromagnetic"}, "notes_on_the_results": {"notes": ["In 10²¹ V/m², Vzz comes out as +10.2 (asymmetry 0.05) at Pa. That isn't given as a value, since the f shell may be partly filled, and this calculation can't be relied on for which of its orbitals are filled.", "The remaining notes are on the crystal's structure and ground state.", "The ground state's moments on protactinium are the spins alone, without the orbital moments that spin–orbit coupling brings. The real moments on protactinium, and their order, may be quite different, or they may vanish."]}, "run_times": {"this_property": ["r²SCAN+rVV10 single point with electric field gradients (11 atoms, 108 k-points, spin-polarised): 1.9 min on 16 vCPUs (Intel Xeon)."]}}